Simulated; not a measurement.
{"formula": "Y2CuS4", "space_group": "P2_1/m", "property": "relaxed structure and formation energy", "method": {"name": "r²SCAN", "program": "dft", "known_error": "On compounds other than oxides and halides in our tests, it missed measured formation enthalpies by 0.06 eV per atom and volumes by 1.6% on average. Its competing phases and elements may have used any of our builds. Put on one zero, their energies agreed within 0.13 meV per atom in nine of ten, but about one magnetic run in fifty ended in another state."}, "notes": ["A learned potential took the relaxation's first steps, and DFT finished it. No distortion of lower symmetry was looked for, except any that an order of spins or orbitals brings, so the crystal may be unstable against one.", "The hull is built from a list of measured and predicted phases of these elements, in the same method. Most of those were relaxed by a learned potential and then loosely by DFT, which in a few left the potential's cell as it was.", "In our tests the cohesive energies of 22 transition metals missed by 0.4 eV per atom on average, and a compound carries its elements' errors in proportion.", "The states at the Fermi level are averaged over about 0.1 eV.", "A label such as Y1 counts that element's sites, in the structure's order.", "The formation energy is relative to hcp Y (ferromagnetic in r²SCAN, unlike the real metal; the moments lower that metal by about 40 meV per Y atom), fcc Cu and orthorhombic S₈."], "structure": {"cell": {"a": 6.629, "b": 5.605, "c": 7.728, "beta": 106.95}, "sites": [["Y", "2e", 0.2325, 0.25, 0.4347], ["Y", "2e", 0.2382, 0.25, 0.9328], ["Cu", "2e", 0.7509, 0.25, 0.8133], ["S", "2e", 0.9329, 0.25, 0.6084], ["S", "2e", 0.9333, 0.25, 0.1086], ["S", "4f", 0.4852, 0.5123, 0.7444]], "relaxed_in": "r²SCAN", "before_relaxation": {"source": "a calculated one from the Alexandria database", "space_group": "P2_1/m", "cell": {"a": 6.677, "b": 5.586, "c": 7.757, "beta": 106.85}, "sites": [["Y", "2e", 0.2334, 0.25, 0.4348], ["Y", "2e", 0.2358, 0.25, 0.932], ["Cu", "2e", 0.7522, 0.25, 0.8143], ["S", "2e", 0.9319, 0.25, 0.6068], ["S", "2e", 0.9331, 0.25, 0.11], ["S", "4f", 0.4833, 0.5125, 0.7441]]}}, "values": {"formation_energy_eV_per_atom": -1.712, "energy_above_hull_meV_per_atom": 92, "cohesive_energy_eV_per_atom": 5.13, "band_gap_eV": 0.0, "states_at_fermi_level_per_eV_per_atom": 0.08, "unenhanced_sommerfeld_coefficient_mJ_per_K2_per_mol_of_atoms": 0.18, "density_g_per_cm3": 4.47, "volume_Å3_per_atom": 19.62, "magnetic_order": "none", "dimensions_of_bonding": 3, "is_polar": false, "nearest_neighbours_Å": {"Cu–S": 2.24, "Y–S": 2.7}, "neighbours": {"Y1": "8 S at 2.70 to 2.99 Å", "Y2": "8 S at 2.72 to 3.01 Å and 1 Cu at 3.09 Å", "Cu": "4 S (2 at 2.24 and 2 at 2.25 Å) and 1 Y at 3.09 Å [CuS₄, with angles of 82, 112, 113 and 118°]", "S1": "1 Cu at 2.25 Å and 4 Y (1 at 2.70, 1 at 2.72 and 2 at 2.99 Å)", "S2": "1 Cu at 2.25 Å and 4 Y (1 at 2.71, 1 at 2.74 and 2 at 3.01 Å)", "S3": "1 Cu at 2.24 Å, 1 S at 2.66 Å and 4 Y (2 at 2.89 and 2 at 2.95 Å)"}, "shortest_distances_of_other_pairs_Å": {"Y–Y": 3.84}, "lowest_mixture_of_other_formulas": [{"formula": "Y2S3", "space_group": "Ia-3", "share_of_atoms": 0.714, "formation_energy_eV_per_atom": -2.408, "structure_is_by_analogy": true}, {"formula": "CuS", "space_group": "R-3m", "share_of_atoms": 0.286, "formation_energy_eV_per_atom": -0.293, "structure_is_from": "our own calculations"}], "energy_above_that_mixture_meV_per_atom": 92}, "notes_on_the_results": {"notes": ["Through its 8 S, Y1 shares faces with 2 Y, edges with 6 Y and 3 Cu, and corners with 6 Y and 2 Cu. Through its 8 S, Y2 shares faces with 2 Y, edges with 6 Y and 4 Cu, and corners with 6 Y. Through its 4 S, Cu shares edges with 7 Y, and corners with 2 Y.", "Another structure of this formula, one built by analogy with a form of La₂CuS₄, in space group P2_1/c, lies 32 meV per atom below the crystal. That structure has a formation energy of −1.744 eV per atom and 19.8 Å³ per atom, and is listed with 28 atoms in its primitive cell. On its own mesh of k-points, that structure's gap is 2.0 eV in r²SCAN.", "The Y₂S₃ in the mixture lies 9 meV per atom below a measured form, which is in space group P2_1/m (COD 4030479).", "The CuS in the mixture lies 8 meV per atom below a measured form, which is in space group P6_3/mmc (COD 9009723).", "No lower state came from starting with parallel spins."]}, "run_times": {"relaxation_and_ground_state": ["The learned potential PET-MAD, first guess at the structure, which DFT may not use (14 atoms): 16 s on 4 vCPUs (AMD EPYC).", "r²SCAN single point, 2 runs (14 atoms): 17 s (36 k-points, spin-polarised) and 17 s (120 k-points, light settings) on 4 vCPUs (Intel Xeon).", "r²SCAN single point, 3 runs (14 atoms): from 7 s (120 k-points, spin-polarised, light settings) to 15 s (336 k-points) on 16 vCPUs (AMD EPYC), summing to 30 s.", "r²SCAN relaxation, 2 runs (14 atoms): 12 s (150 k-points, 5 steps) and 14 s (336 k-points, 4 steps) on 16 vCPUs (AMD EPYC).", "r²SCAN single point with band energies (14 atoms, 150 k-points, bands at 256 k-points): 22 s on 16 vCPUs (AMD EPYC).", "Together these used 24 vCPU-minutes."]}}